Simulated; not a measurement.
{"formula": "Ti2Ta4Si3C3", "space_group": "C2/c", "property": "Bader charges", "method": {"name": "r²SCAN, with Bader's analysis of the density", "program": "our DFT code", "known_error": "In our tests on over 100 crystals, our DFT code's and VASP's mean charges of an element differed by 0.01 e in the median, and by about 0.3 e at most, in perchlorates, where our DFT code's match a calculation with all the electrons."}, "notes": ["A Bader charge is not an oxidation state: in a salt it's usually smaller, and in an alloy it also counts how the atoms share the space.", "Our own script averages the atoms' charges, and gives any maximum of the density on a bond between two like atoms of a non-metal or metalloid to those atoms.", "Electrons between the atoms, as in an electride, count as an atom's unless the density has a maximum there.", "The values leave out spin–orbit coupling."], "values": {"mean_charges_e": {"Ti": 1.49, "Ta": 1.47, "Si": -0.98, "C": -1.97}, "mean_basin_volumes_Å3": {"Ti": 8.9, "Ta": 12.9, "Si": 18.6, "C": 11.6}}, "structure": {"cell": {"a": 9.364, "b": 5.43, "c": 12.975, "beta": 103.93}, "sites": [["Ti", "8f", 0.0517, 0.0827, 0.9071], ["Ta", "8f", 0.1157, 0.4151, 0.0972], ["Ta", "8f", 0.2184, 0.4171, 0.4027], ["Si", "4e", 0, 0.6004, 0.25], ["Si", "8f", 0.1583, 0.0757, 0.2502], ["C", "4c", 0.25, 0.25, 0], ["C", "8f", 0.0828, 0.2482, 0.5]], "relaxed_in": "r²SCAN", "starting_structure": "a calculated one from the Open Quantum Materials Database"}, "ground_state": {"method": "r²SCAN", "program": "our DFT code", "energy_above_hull_meV_per_atom": 77, "magnetic_order": "none"}, "run_times": {"this_property": ["Our DFT code, r²SCAN single point with Bader charges (24 atoms, 288 k-points): 25 s on 16 vCPUs (AMD EPYC)."]}}